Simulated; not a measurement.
{"formula": "Mg2TiPd3", "space_group": "P4/mmm", "property": "optical response and colour of a metal", "method": {"name": "r²SCAN", "program": "dft", "known_error": "In our tests on 21 metals, its reflectance near 633 nm missed the measured one by 4 percentage points in the median, but by 19 to 28 in copper, TiN and AuAl₂, and in an earlier test by 38 in VN."}, "notes": ["The spectrum is that of independent particles, without local fields or spin–orbit coupling. The free electrons' damping isn't calculated, but taken as 0.1 eV. The transitions between bands are smeared by 0.1 eV, and their lifetimes, which would smooth peaks and dips, are left out.", "A reflectance is a flat surface's at normal incidence, and the colour is that of its mirror reflection in daylight. They and ε are means over polarisations. The film is free-standing and has that mean ε, and the sunlight is AM1.5G. The sphere is far smaller than the wavelength, and a value for a range is a mean over photon energy.", "The lowest plasmon is taken as the first energy at which ε₁ rises through zero with an ε₂ under 2, or under 5 if that zero is sharp. The strongest peak of energy loss can lie far higher. Over 8 eV ε₁ often grazes zero, so the plasmon can be many eV wide, and another zero could have counted. Its energy hasn't been tested against measurement."], "values": {"unscreened_plasma_energy_of_free_electrons_eV": 4.94, "polarisation_of_plasmon_and_onset": "none, as they are those of the mean ε", "lowest_plasmon_eV": 11.95, "interband_onset_eV": null, "reflectance_percent": {"450 nm": 45, "550 nm": 58, "633 nm": 57, "650 nm": 57}, "permittivity_at_633_nm": {"ε1": -5.4, "ε2": 17}, "interband_ε2": {"0.5 eV": 74, "0.75 eV": 52, "1 eV": 30, "1.25 eV": 20, "1.5 eV": 19, "2 eV": 16, "3 eV": 10, "5 eV": 7.4}, "plasmonic_quality_−ε1/ε2_at_633_nm": 0.32, "colour_CIELAB": {"L*": 80, "a*": -3, "b*": 10, "C*": 10}, "sunlight_absorbed_by_an_opaque_piece_percent": 37, "daylight_through_a_10_nm_film_percent": 31, "width_of_hyperbolic_range_eV": 0.0, "absorption_of_a_small_sphere_in_water_um2_per_um3": {"400 to 700 nm": 22, "700 to 1350 nm": 6.1}, "mean_interband_ε2_from_800_to_2500_nm": 36}, "structure": {"cell": {"a": 3.116, "c": 9.832}, "sites": [["Mg", "2g", 0, 0, 0.3342], ["Ti", "1a", 0, 0, 0], ["Pd", "1d", 0.5, 0.5, 0.5], ["Pd", "2h", 0.5, 0.5, 0.1549]], "relaxed_in": "r²SCAN", "starting_structure": "a calculated one from the Alexandria database"}, "ground_state": {"method": "r²SCAN", "program": "dft", "energy_above_hull_meV_per_atom": 9, "magnetic_order": "none"}, "notes_on_the_results": {"notes": ["The free electrons' plasma energy is 4.94 eV (4.9 across c and 5.0 along c). The mean ε₁ first rises through zero at 3.42 eV, but with an ε₂ of 9.4 that is too damped to count as a plasmon. The lowest zero that is sharp, or has little loss, is the plasmon at 11.95 eV.", "The mean ε₂ of the transitions between bands is already over 1 at 0.3 eV, the lowest energy that is looked at, so no onset is given. A clear window, in which it stays under 1 just above the plasmon, is looked for only where the plasmon lies under 5 eV.", "At 633 nm, by axis, ε is −1.4 + 15i across c and −13 + 19i along c. Depending on the polarisation, it reflects 51% across c and 69% along c, a contrast of 18 points.", "The absorption of a small sphere of it in water has no strong, clear peak between 0.5 and 5 eV, but rises to 71 μm² per μm³ by 5 eV. The sphere's plasmon needs ε₁ near −3.5 and a small ε₂.", "From 3.82 eV to 4.53 eV, ε₁ is negative for one polarisation and positive for another, and that is the widest of several such stretches. But to count as hyperbolic it has to be larger in size than ε₂ in both, and no such range is 0.05 eV wide. Within that stretch it comes nearest at 4.26 eV, where ε is −2.9 + 10i across c and 2.9 + 10i along c."]}, "run_times": {"this_property": ["r²SCAN single point with independent-particle optics (6 atoms, 588 k-points, 147-point k-mesh for the optics, 95 bands, k·p interpolation between the k-points): 39 s on 4 vCPUs (AMD EPYC)."]}}